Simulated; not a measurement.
{"formula": "SrBe3O4", "space_group": "P-62c", "property": "piezoelectric response", "method": {"name": "r²SCAN, from the Berry phases and stresses of strained cells, the Born charges and the vibrations at Γ, at 0 K", "program": "dft", "known_error": "In our tests of r²SCAN on three crystals like wurtzite, d₃₃ was 2 to 20% from the measured one, and a soft crystal's coefficients, or those whose electrons' and atoms' parts largely cancel, can be much further off."}, "notes": ["The coefficients are the independent ones of one domain, in Voigt's notation, with x along a and y in the plane of a and b. e is for a held strain, and d for a free crystal. Both change sign in the inverted crystal.", "The remaining notes are on the crystal's structure and ground state.", "The gap in r²SCAN is typically 20 to 30% too narrow, by our tests."], "caution": "Some of these results are doubtful; see the notes after them.", "values": {"largest_longitudinal_e_C_per_m2": 0.09, "largest_longitudinal_d_pC_per_N": 0.4, "largest_shear_d_pC_per_N": 0.8, "size_of_hydrostatic_d_pC_per_N": 0.0, "largest_longitudinal_g_mV_m_per_N": 5.8, "largest_thickness_coupling_k2_percent": 0.0, "largest_shear_thickness_coupling_k2_percent": 0.1, "largest_clamped_film_e31f_C_per_m2": 0.12, "largest_harvesting_figure_GPa": 0.19, "e_C_per_m2": {"e11": 0.09}, "d_pC_per_N": {"d11": 0.4}, "elastic_constants_GPa": {"C11": 312, "C12": 101, "C13": 50.8, "C33": 308, "C44": 53.7}}, "structure": {"cell": {"a": 4.587, "c": 8.917}, "sites": [["Sr", "2c", "1/3", "2/3", 0.25], ["Be", "2a", 0, 0, 0], ["Be", "4f", "1/3", "2/3", 0.5711], ["O", "2d", "2/3", "1/3", 0.25], ["O", "6g", 0.3344, 0, 0]], "relaxed_in": "r²SCAN", "starting_structure": "a measured one from the Crystallography Open Database"}, "ground_state": {"method": "r²SCAN", "program": "dft", "energy_above_hull_meV_per_atom": 0, "magnetic_order": "none"}, "notes_on_the_results": {"notes": ["The longitudinal e is largest in size along a, at +0.09 C/m². Of that, −0.30 comes from the electrons with the atoms held, and +0.39 from the atoms' shifts, to which the vibration at 1004 cm⁻¹ (76% Be and 24% O, by kinetic energy) gives +0.20.", "A plate's most nearly longitudinal thickness vibration has a coupling k² of under 0.1%, however the plate is cut. A shear thickness vibration's k² is up to 0.1%, with the normal along the lattice's [1 −1 0]. Its motion is along (x, y, z) = (0.50, 0.87, 0.00), with an e of 0.09 C/m² in size and a stiffness at zero field of 106 GPa. The static permittivity along that normal is 8.0.", "In a film that its substrate holds in the plane, the transverse coefficient e₃₁,f, which is the charge on its faces for a stretch in the plane, is up to 0.12 C/m² in size, with the film's normal along a. With that normal, e₃₁,f is −0.12 C/m² for a stretch along (x, y, z) = (0.00, 1.00, 0.00), against −0.01 for one across that. Of the −0.12, +0.40 comes from the electrons with the atoms held, and −0.52 from the atoms' shifts, to which the vibration at 1004 cm⁻¹ (76% Be and 24% O, by kinetic energy) gives −0.27. The harvesting figure e₃₁,f²/ε is up to 0.19 GPa, with the normal along a, where the film's relative permittivity is 8.0.", "In size, the largest longitudinal d is 0.4 pC/N, along a. The largest voltage coefficient g of a plate with electrodes on its faces, which is d over the free crystal's permittivity, both along its normal, is 5.8 mV m/N, along a. The largest shear coefficient of any cut is 0.8 pC/N in size, with the field along the lattice's [1 −1 0], and the shear in a plane that contains the field. The crystal isn't polar, so an equal pressure on all sides gives no polarisation.", "No total e here reaches 0.1 C/m², and two programs' values can differ by 0.02 C/m², so e and the figures that follow from it are rough."]}, "run_times": {"this_property": ["r²SCAN DFPT Γ-point phonons, permittivity and Born charges with their ground state (16 atoms, 75 k-points, further k-points of its own for the field's response): 21 s on 16 vCPUs (AMD EPYC).", "r²SCAN single point with Berry-phase polarisation, 5 runs (16 atoms, 108 k-points): 9 to 16 s each on 4 vCPUs (AMD EPYC), summing to 60 s.", "Together these used 9.6 vCPU-minutes."]}}